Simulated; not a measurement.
{"formula": "Sc4Mg5In", "space_group": "C2/m", "property": "Bader charges", "method": {"name": "r²SCAN, with Bader's analysis of the density", "program": "our DFT code", "known_error": "In our tests on over 100 crystals, our DFT code's and VASP's mean charges of an element differed by 0.01 e in the median, and by about 0.3 e at most, in perchlorates, where our DFT code's match a calculation with all the electrons."}, "notes": ["Sites are numbered by element in the order of the structure's list, and are given only where an element's atoms differ by 0.05 e or more.", "A Bader charge is not an oxidation state: in a salt it's usually smaller, and in an alloy it also counts how the atoms share the space.", "Our own script averages the atoms' charges, and gives any maximum of the density on a bond between two like atoms of a non-metal or metalloid to those atoms.", "Electrons between the atoms, as in an electride, count as an atom's unless the density has a maximum there."], "caution": "The crystal's structure or ground state is in some doubt; see the notes after the results.", "structure": {"cell": {"a": 14.952, "b": 5.048, "c": 6.234, "beta": 105.07}, "sites": [["Sc", "4i", 0.1965, 0, 0.7997], ["Sc", "4i", 0.4012, 0, 0.6031], ["Mg", "2a", 0, 0, 0], ["Mg", "4i", 0.2015, 0, 0.2995], ["Mg", "4i", 0.3979, 0, 0.09], ["In", "2c", 0, 0, 0.5]], "relaxed_in": "r²SCAN", "starting_structure": "a calculated one from the Alexandria database"}, "values": {"mean_charges_e": {"Sc": 1.04, "Mg": -0.28, "In": -2.72}, "charges_of_unlike_sites_e": {"Sc1": 1.01, "Sc2": 1.06, "Mg1": 1.16, "Mg2": -0.39, "Mg3": -0.9}, "mean_basin_volumes_Å3": {"Sc": 16.9, "Mg": 22.8, "In": 45.4}}, "ground_state": {"method": "r²SCAN", "program": "our DFT code", "energy_above_hull_meV_per_atom": 16, "magnetic_order": "ferromagnetic", "kind_of_order_is_decided_in_this_method": false}, "notes_on_the_results": {"notes": ["The remaining notes are on the crystal's structure and ground state.", "The magnetic order is undecided, since the lowest states are too close to rank with confidence. DFT often gives a metal weak moments that the real one lacks, so this one's may not be real."]}, "run_times": {"this_property": ["Our DFT code, r²SCAN single point with Bader charges (10 atoms, 420 k-points, spin-polarised): 58 s on 16 vCPUs (AMD EPYC)."]}}